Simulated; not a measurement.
{"material": "amorphous Ta₈₀Y₁₄Zr₆ oxide", "nominal_atomic_percent": {"O": 69.97, "Ta": 24.02, "Y": 4.2, "Zr": 1.8}, "how_its_cells_were_made": "The learned potential PET-MAD-S 1.6 cooled 6 melts of about 100 atoms (starting temperature 4200 to 4400 K) at 92 to 98 K/ps, with its pressure corrected to DFT's, to 45% of their starting temperature, and then to 300 K in a few ps. VASP, in r²SCAN+rVV10 without spin, then relaxed each glass's atoms and volume at 0 K. Springs kept the hot anions from pairing. So fast a quench leaves more disorder than a real glass has, and the composition may really crystallise or unmix.", "cell": "Number 2 of 6. One cell's values scatter about the glass's.", "atoms_in_the_cell": {"O": 70, "Ta": 24, "Y": 4, "Zr": 2}, "structure": {"method": "A learned potential's quench, last relaxed in r²SCAN+rVV10 by our DFT code.", "cubic_cell_side_angstrom": 11.28, "positions_angstrom": {"O": [[7.81, 7.9, 9.24], [1.38, 8.12, 7.13], [4.74, 7.71, 1.15], [9.7, 9.84, 8.83], [5.17, 5.26, 2.13], [10.98, 2.11, 1.17], [8.26, 9.34, 0.13], [3.3, 2.84, 10.95], [10.38, 6.51, 9.52], [1.2, 5.74, 0.06], [7.31, 1.24, 7.12], [5.6, 6.06, 4.77], [10.31, 0.6, 4.59], [0.53, 0.14, 9.3], [9.48, 0.26, 0.03], [8.16, 10.89, 2.12], [3.11, 0.76, 4.65], [0.76, 8.83, 4.4], [4.78, 2.48, 3.81], [8.83, 9.91, 6.0], [6.88, 3.73, 4.08], [11.17, 9.34, 0.15], [6.87, 8.46, 4.26], [4.96, 1.17, 6.67], [7.14, 7.41, 6.79], [8.59, 2.61, 5.44], [3.32, 3.81, 8.56], [7.79, 0.26, 9.42], [2.35, 3.42, 1.98], [7.88, 5.47, 8.88], [6.74, 9.86, 7.56], [0.91, 3.17, 10.49], [3.78, 5.39, 10.68], [1.44, 7.96, 1.44], [1.35, 5.48, 8.62], [2.56, 9.8, 2.68], [0.06, 5.67, 6.27], [9.8, 7.68, 7.06], [1.2, 6.18, 3.64], [5.08, 3.86, 6.07], [0.02, 10.61, 2.21], [8.88, 3.21, 2.26], [7.44, 1.62, 0.51], [1.76, 1.21, 2.67], [8.72, 5.7, 4.19], [2.02, 0.39, 0.28], [3.02, 9.45, 10.87], [5.75, 10.24, 1.15], [3.22, 4.5, 4.0], [5.29, 7.58, 9.9], [3.55, 7.74, 4.39], [9.11, 4.31, 11.21], [10.84, 3.99, 4.22], [9.5, 8.59, 2.89], [4.82, 9.89, 5.17], [7.13, 6.43, 0.15], [1.66, 2.91, 5.09], [5.51, 1.8, 9.34], [2.57, 5.32, 6.27], [5.95, 4.1, 11.23], [4.75, 6.8, 7.27], [9.92, 0.85, 7.38], [5.5, 4.92, 8.7], [9.8, 7.04, 0.57], [7.17, 0.55, 4.62], [1.92, 10.68, 6.48], [5.8, 10.43, 10.06], [9.68, 2.29, 9.86], [0.99, 8.01, 9.51], [4.1, 10.56, 8.04]], "Ta": [[4.82, 3.39, 9.97], [8.95, 0.58, 5.79], [1.98, 7.93, 3.42], [0.23, 6.9, 7.79], [6.48, 6.7, 8.47], [9.58, 9.77, 1.51], [1.55, 2.17, 0.81], [2.83, 2.49, 3.68], [7.37, 11.03, 0.0], [5.32, 5.98, 0.42], [10.02, 0.51, 9.27], [4.81, 9.07, 11.09], [0.24, 7.36, 11.13], [8.51, 8.95, 7.78], [1.14, 4.83, 4.95], [6.07, 0.22, 8.26], [9.21, 2.39, 0.47], [1.51, 10.05, 1.13], [4.09, 4.94, 7.19], [2.03, 4.59, 10.09], [3.74, 11.06, 6.16], [8.78, 5.96, 10.53], [5.13, 4.55, 3.85], [8.96, 3.89, 3.98]], "Y": [[1.0, 11.06, 4.29], [1.88, 9.84, 8.57], [6.37, 10.31, 3.32], [8.92, 7.73, 4.79]], "Zr": [[6.43, 2.22, 5.48], [5.37, 7.88, 5.46]]}}, "density": {"method": "The volume that VASP's r²SCAN+rVV10 gave after the learned potential's quench.", "known_error": "It was 4% from the measured density (root mean square) in 45 oxide glasses and dense films.", "g_per_cm3": 6.94}, "thermal_conductivity": {"method": "Calculated by the harmonic theory of Allen and Feldman, in r²SCAN+rVV10 without spin, by our plane-wave PAW DFT code. That relaxed the cell's atoms again at its volume, to 0.003 eV/Å, and found its force constants by perturbation theory, at 500 eV and Γ. They were interpolated to 4×4×4 wavevectors, with the long-ranged forces of the Born charges. A mode's diffusivity sums its couplings to the others by the heat flux, and we gave that sum's delta function a Gaussian's standard deviation of 1.1 meV, which is four spacings of the lower half of the modes. The modes have Bose–Einstein statistics, and the structure is frozen at every temperature. Anharmonicity, the long free paths of sound waves, any electrons' heat and a film's interfaces are left out.", "known_error": "It usually reads low, and it failed its check on films. For about 55 bulk oxide glasses at room temperature, it gave a median 0.8 of the measured value, and 0.65 to 1.1 for eight in ten. About a quarter of those were measured as diffusivities, which we multiplied by our own heat capacities. For 19 oxide and nitride films the median was 0.8 too, but that range was 0.5 to 1.6, and it predicted the changes between one laboratory's films no better than assuming none. In–Zn and In–Ga–Zn oxides read 0.45 to 0.75, and no oxide of Hf or Zr could be checked. Other temperatures are nearly unchecked, and the cold values can be much lower still, as Si₃N₄'s was at 100 K.", "at_300_k_w_per_m_k": 0.671, "along_x_y_and_z_at_300_k_w_per_m_k": [0.642, 0.715, 0.658], "by_temperature_w_per_m_k": {"100 K": 0.364, "150 K": 0.48, "200 K": 0.564, "250 K": 0.626, "300 K": 0.671, "400 K": 0.731, "500 K": 0.766, "600 K": 0.787}}, "dielectric_response": {"method": "Perturbation theory in r²SCAN+rVV10 by our DFT code, on a shifted 2×2×2 mesh, with the ions' part from the harmonic modes at Γ. One soft mode can dominate that part in a cell.", "known_error": "These weren't themselves checked against measurements. In 356 oxide cells both constants were a median 2% above those of a method in VASP, whose static constant erred by about 25% against measured oxides. That one was 1.6 to 1.8 times too high for five of nine films with much La or Zr, and only 0.4 to 0.6 of the four highest measured constants, those of Nb₂O₅, SrTa₂O₆, LaLuO₃ and a bismuth borate.", "electronic_dielectric_constant": 4.05, "static_dielectric_constant": 16.5, "mean_born_charges_e": {"O": -2.39, "Ta": 5.84, "Y": 4.14, "Zr": 5.42}}, "run_times": ["r²SCAN+rVV10 relaxation, perturbation theory with a field and Allen–Feldman sums in our DFT code (100 atoms): 456 s on 16 vCPUs (AMD EPYC)."]}